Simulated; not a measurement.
{"formula": "LiBO2", "space_group": "P2_1/c", "property": "band gap under pressure", "method": {"name": "r²SCAN, from cells of slightly less and more volume with the shape and atoms relaxed, at 0 K", "program": "dft", "known_error": "In our tests of r²SCAN on nine mostly stiff crystals without moments, the gap's dE/d ln V was on average 1.0 eV from the measured one and its dE/dP 7 meV per GPa, though a soft crystal's error per GPa can be many times that."}, "notes": ["The remaining notes are on the crystal's structure and ground state.", "A real form can lie above another if it is made at high pressure or temperature. DFT can also misrank two forms, as r²SCAN puts rutile above anatase, and hcp Co above bcc.", "The gap in r²SCAN is typically 20 to 30% too narrow, by our tests."], "values": {"gap_slope_with_pressure_meV_per_GPa": 246, "gap_slope_with_log_volume_eV": -8.55, "least_direct_gap_slope_with_log_volume_eV": -8.55, "hydrostatic_bulk_modulus_GPa": 34.7}, "structure": {"cell": {"a": 5.819, "b": 4.354, "c": 6.412, "beta": 114.88}, "sites": [["Li", "4e", 0.0654, 0.2123, 0.1546], ["B", "4e", 0.3751, 0.6756, 0.2271], ["O", "4e", 0.144, 0.724, 0.6819], ["O", "4e", 0.415, 0.1441, 0.7411]], "relaxed_in": "r²SCAN", "starting_structure": "a measured one from the Crystallography Open Database"}, "ground_state": {"method": "r²SCAN", "program": "dft", "energy_above_hull_meV_per_atom": 16, "band_gap_eV": 6.26, "magnetic_order": "none"}, "notes_on_the_results": {"notes": ["With 2% less and more volume (steps of 0.02 in ln V), and the shape and atoms relaxed, the pressure changes by +0.74 and −0.65 GPa, which is a bulk modulus of 34.7 GPa. Each 1% of volume changes a by −0.25%, b by 0.07% and c by 0.67%, and the angles too.", "The r²SCAN gap changes by +178 meV when squeezed and by −164 meV when stretched, so dE/d ln V is −8.55 eV and dE/dP is 246.3 meV per GPa.", "The gap stays direct, so the least direct gap has nearly the same slope.", "The remaining notes are on the crystal's structure and ground state.", "The crystal lies 16 meV per atom above another structure of this formula, a measured one (COD 9009881) in space group I-42d."]}, "run_times": {"this_property": ["r²SCAN relaxation in a fixed cell, 7 runs (16 atoms, 294 k-points): from 6 s (2 steps) to 15 s (5 steps) on 16 vCPUs (AMD EPYC), summing to 85 s.", "r²SCAN single point with band energies, 3 runs (16 atoms, bands at 70 k-points): from 10 s (72 k-points) to 11 s (64 k-points) on 4 vCPUs (AMD EPYC), summing to 31 s.", "Together these used 25 vCPU-minutes."]}}